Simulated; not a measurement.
{"fragment": "Al(dmap)(CH3)", "formula": "AlC6H15NO", "abbreviations": {"dmap": "1-dimethylamino-2-propoxide, C5H12NO"}, "face": "θ-CuAl₂(101)", "about": "Part of a network of reactions for the thermal atomic layer deposition of CuAl2 on itself. The slab was cut from the crystal at rev-vdW-DF2's lattice (a = 6.044, c = 4.870 Å), and is 6.3 Å thick, with its lowest 42% of atoms held and Al and Cu outermost. In rev-vdW-DF2 its surface energy is 20% above that of the lowest face that was tried, (001), at chemical potentials midway between those of the film's equilibria with its two neighbouring solids. In rev-vdW-DF2's tests of this slab with Cl, CO and an adatom, a finer k-mesh than the energies' moved an energy of adsorption by up to 0.03 eV (2.5%), a wider cell (where the site was the same) by 0.01 eV (1.1%), and more held layers by 0.11 eV (10.4%), where the percentages are of those energies' mean size. By rev-vdW-DF2's static energies this ending would take up more Al even at the film's Al-poor limit, so a lone fragment here binds to a face that would probably be partly covered. The film is taken to be this form of the crystal, though it may grow in another, or be amorphous.", "method": "Plane-wave PAW DFT. rev-vdW-DF2 made the structures and vibrations, from starts that learned potentials proposed, and r²SCAN+rVV10, optB88-vdW and RPBE are single points on those structures. optB88-vdW is close kin to rev-vdW-DF2, so their agreement shows little, and RPBE has no dispersion, so it binds large fragments too weakly. A star marks what is adsorbed. Each fragment is alone in its cell on a clean face, where a film that grows is crowded and rough. Energies are electronic, with no zero-point energy unless they say so. The slab is Al48Cu24, with its lowest 30 atoms held, in a cell of 1.41 nm² by 25 Å, with a dipole correction. Its k-mesh is 2×2 shifted for structures and 3×3 shifted for energies, which are extrapolated from a Gaussian smearing of 0.2 eV. Each energy had a search for lower electronic states. rev-vdW-DF2's also tested for a magnet, and the other methods have spin only where it found one. Free molecules and solids were relaxed in rev-vdW-DF2 too, in cells and meshes of their own, and each method has one cutoff for them and the slab. Atoms count as bonded within 1.22 times the sum of their covalent radii plus 0.1 Å, and hollows of different stacking aren't told apart. Wavenumbers are with the slab held still, so by the reduced mass the stretch of a bond to one of its atoms is too low, by up to about half where that atom is much the lighter.", "search": "The learned potential PET-MAD relaxed 112 starts, which were made by docking it at random sites. It then tried 96 changes to the lowest. Another learned potential relaxed 144 more starts. DFT relaxed 5 of the proposed structures.", "known_errors": ["Against 9 binding energies of H, O and small molecules on Ru, Rh and Ir, derived from measurements, the mean absolute error was 0.33 eV (29% of the mean size) in rev-vdW-DF2, 0.49 (43%) in r²SCAN+rVV10, 0.33 (29%) in optB88-vdW and 0.29 (25%) in RPBE. In rev-vdW-DF2, all of them were too strong. RPBE's error is mostly that of NH₃ and two alkanes, which it binds too weakly or not at all. In rev-vdW-DF2, 7 differences between them of over 0.2 eV (0.61 on average) were 25% off, and 100% had the right sign. So rev-vdW-DF2 missed our pass mark (0.2 eV and 25%, with differences under 50% off and 85% right in sign). Trends between faces are barely tested. No measured case had a halogen, a precursor or a large ligand, or was on Mo or a compound.", "In all 26 whole reactions that were checked against tabulated enthalpies (of metal halides, carbonyls and RuO₄), all four methods put the way from the gaseous precursor to the film too far uphill, by a mean 1.6 to 1.9 eV a molecule (47% to 57% of the mean size). Their spread doesn't show this error, and how it's shared among the steps is unknown.", "A random 75 early fragments were searched again, about three times as hard and from another seed. In rev-vdW-DF2 that found a state over 0.1 eV lower (3% of a mean formation energy) in 6 of them, by at most 0.8 eV. The larger ones among them had had about 50 to 65 starts on PET-MAD, where later ones have 112."], "first_starts_that_became_something_else_on_PET-MAD": {"Al(dmap)* + CH3*": 2}, "formation_energy_eV": {"reaction": "Al(solid) + 6 CH4(g) + H2O(g) + NH3(g) → Al(dmap)(CH3)* + 7 H2(g)", "rev-vdW-DF2": 2.11, "r²SCAN+rVV10": 2.33, "optB88-vdW": 1.79, "RPBE": 4.72, "range": "2.93 eV, 107% of their mean size (0.54 eV without RPBE)", "signs": "agree"}, "in_rev-vdW-DF2": {"bonded": "Al to 1 Al and 1 Cu; O to 1 Al", "bonds_to_the_slab_Å": {"Al1–Cu(s)": [2.37], "Al1–Al(s)": [2.89], "O12–Al(s)": [1.88]}, "own_bonds_Å": {"Al1–C2": 1.98, "C6–C10": 1.52, "Al1–O12": 1.9, "C10–O12": 1.45, "C10–C13": 1.54, "Al1–N16": 2.1, "C13–N16": 1.49, "N16–C17": 1.48, "N16–C21": 1.48}, "bader_charge_e": 0.36, "bader_charges_e": {"Al1": 2.09, "C2": -0.71, "C6": 0.02, "C10": 0.46, "O12": -1.43, "C13": 0.28, "N16": -1.11, "C17": 0.3, "C21": 0.28}, "work_function_eV": {"clean": 4.6, "with_it": 3.16}, "d_band_centre_of_the_bonded_atoms_when_clean_eV": -3.3, "largest_move_of_a_slab_atom_Å": 0.14, "poses_and_their_eV_above_it_on_the_structures_mesh": [["Al to 1 Al and 1 Cu; O to 1 Al", 0.0], ["Al to 1 Al and 1 Cu; O to 1 Al", 0.04], ["Al to 1 Al and 1 Cu; O to 1 Al", 0.05]], "structure_Å": "Al1 0.00 0.00 1.90; C2 0.79 1.43 3.02; H3 1.59 1.94 2.46; H4 1.23 1.07 3.97; H5 0.04 2.20 3.27; C6 2.43 -2.78 3.40; H7 3.04 -3.26 2.62; H8 2.93 -1.84 3.70; H9 2.39 -3.45 4.27; C10 1.04 -2.50 2.88; H11 0.59 -3.43 2.50; O12 1.08 -1.55 1.78; C13 0.14 -1.87 3.96; H14 -0.23 -2.64 4.66; H15 0.72 -1.13 4.53; N16 -1.01 -1.14 3.34; C17 -1.70 -0.30 4.34; H18 -2.50 0.26 3.84; H19 -0.99 0.41 4.78; H20 -2.14 -0.92 5.13; C21 -1.99 -2.11 2.78; H22 -1.51 -2.76 2.03; H23 -2.41 -2.74 3.58; H24 -2.80 -1.56 2.27; Cu(s) -0.77 -0.10 -0.34; Al(s) 0.92 -1.92 -0.06"}, "run_times": ["a search for a fragment's poses with the learned potential PET-MAD (96 atoms): 591 s on 16 vCPUs (AMD EPYC).", "relaxations with a learned potential, and not DFT (96 atoms): 38 s on one shared H100.", "rev-vdW-DF2 relaxation of a slab, 6 runs (72 to 96 atoms): 53 to 763 s each on 16 vCPUs (AMD EPYC, Intel Xeon).", "rev-vdW-DF2 single point on a slab, with a search for lower electronic states, 3 runs (72 to 96 atoms): 18 to 326 s each on 16 vCPUs (AMD EPYC, Intel Xeon).", "r²SCAN+rVV10 single point on a slab, with a search for lower electronic states, 2 runs (72 to 96 atoms): 158 to 322 s each on 16 vCPUs (AMD EPYC, Intel Xeon).", "optB88-vdW single point on a slab, with a search for lower electronic states, 2 runs (72 to 96 atoms): 32 to 46 s each on 16 vCPUs (AMD EPYC, Intel Xeon).", "RPBE single point on a slab, with a search for lower electronic states, 2 runs (72 to 96 atoms): 27 to 47 s each on 16 vCPUs (AMD EPYC).", "rev-vdW-DF2 force constants of an adsorbate by finite differences in the DFT code, 4 runs (96 atoms): 441 to 2,111 s each on 16 vCPUs (AMD EPYC, Intel Xeon)."]}